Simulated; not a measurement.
{"formula": "MnGaAlO4", "space_group": "Cmcm", "property": "effective masses", "method": {"name": "r²SCAN+U without spin–orbit coupling or phonons, as the bare bands' conductivity masses, averaged over each edge's carriers at 300 K", "program": "The DFT code and BoltzTraP2 26.3.1", "known_error": "We have no test on magnets, whose masses depend strongly on the functional and the U."}, "notes": ["A carrier's mass is the harmonic mean over directions.", "The distance to the next band is the least at one k-point, among the states within 0.1 eV of the edge.", "The moments are held in their order, which a real crystal may have lost at 300 K. Another order, even of nearly the same energy, can halve or double a heavy mass.", "Values are capped at 50 mₑ. A heavier mass is only rough, and the interpolation's noise can make it far too light.", "These masses can depend strongly on the U, and with the same U two codes differed by a quarter in one of our tests. Real carriers in such a crystal may hop as small polarons, which are left out.", "Coordinates of k are in the reciprocal axes of the conventional cell.", "The remaining notes are on the crystal's structure and ground state.", "In our tests on oxides of divalent Mn or Ni, the gap in r²SCAN with a U was mostly too narrow, by up to 1.8 eV.", "r²SCAN+U can choose the wrong magnetic order, or give one to a crystal that really has none."], "structure": {"cell": {"a": 5.855, "b": 8.893, "c": 6.055}, "sites": [["Mn", "4a", 0, 0, 0], ["Ga", "4c", 0, 0.3493, 0.25], ["Al", "4c", 0, 0.6462, 0.25], ["O", "8f", 0, 0.2448, 0.5089], ["O", "8g", 0.2229, 0.506, 0.25]], "relaxed_in": "r²SCAN+U (U = 1.7 eV on Mn)", "starting_structure": "a calculated one from the Alexandria database"}, "values": {"electron_mass_mₑ": 0.36, "electron_masses_by_direction_mₑ": {"along c": 0.32, "along b": 0.37, "along a": 0.38}, "electron_density_of_states_mass_mₑ": 0.35, "effective_density_of_conduction_states_at_300_K_per_cm3": 5.2e+18, "conduction_bottom_at": "Γ", "distance_to_the_next_conduction_band_of_its_spin_eV": 2.96, "hole_mass_mₑ": 1.8, "hole_masses_by_direction_mₑ": {"along a": 0.82, "along c": 2.3, "along b": "over 50"}, "hole_density_of_states_mass_mₑ": 5.2, "effective_density_of_valence_states_at_300_K_per_cm3": 3e+20, "valence_top_at": "zone-boundary point k = (0, 1, 0)", "distance_to_the_next_valence_band_of_its_spin_eV": 0.3}, "ground_state": {"method": "r²SCAN+U", "program": "dft", "energy_above_hull_meV_per_atom": 106, "magnetic_order": "antiferromagnetic"}, "notes_on_the_results": {"notes": ["The valence band comes within 0.02 eV of its top at Γ too.", "Holes, whose edge lies at the zone-boundary point k = (0, 1, 0): 0.82 mₑ along a, 2.28 along c and over 1500 along b, with a harmonic mean of 1.81. Their band comes within 0.02 eV of that edge at Γ, where the gap counts as direct. Their density-of-states mass, with all bands and valleys, is 5.21 mₑ. At the edge's own wavevector, the next band of its spin lies 0.52 eV lower. Among the states within 0.1 eV of the edge, that vertical distance falls to about 0.30 eV."]}, "run_times": {"this_property": ["r²SCAN+U single point with band energies, 5 runs (14 atoms, 240 k-points, spin-polarised): from 14 s (bands at 101 k-points) to 33 s (bands at 320 k-points) on 16 vCPUs (AMD EPYC), summing to 1.9 min.", "BoltzTraP2, band interpolation and Boltzmann transport (14 atoms, 6 bands, 621 irreducible k-points): 8 s on 4 vCPUs (Intel Xeon).", "Together these used 32 vCPU-minutes."]}}